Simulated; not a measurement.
{"formula": "C15H14CoN2O4", "space_group": "P-1", "property": "magnetic ground state among collinear orders", "method": {"name": "r²SCAN+rVV10", "program": "dft", "known_error": "On insulators without a U in our tests, it told rightly whether a magnet has a net moment or is an antiferromagnet in 124 of 135, missed measured ordered moments by 0.4 μB on average, and gave an order to 9 of 22 that really have none. Its competing phases and elements may have used any of our builds. Put on one zero, their energies agreed within 0.13 meV per atom in nine of ten, but about one magnetic run in fifty ended in another state."}, "notes": ["The moments are spins alone, and a site's is that within a sphere whose radius is about 0.4 of its atom's shortest bond.", "A label such as N1 counts that element's sites, in the structure's order.", "Without a U, the gap in r²SCAN+rVV10 of a compound with moments on an open d shell can be several times too narrow."], "caution": "Some of these results are doubtful; see the notes after them.", "structure": {"cell": {"a": 8.603, "b": 8.708, "c": 9.663, "alpha": 95.5, "beta": 103.76, "gamma": 102.51}, "sites": [["N", "2i", 0.1788, 0.1568, 0.3337], ["N", "2i", 0.1965, 0.8342, 0.0329], ["H", "2i", 0.0096, 0.3195, 0.6844], ["H", "2i", 0.051, 0.9508, 0.3826], ["H", "2i", 0.0655, 0.6234, 0.0759], ["H", "2i", 0.1486, 0.504, 0.5356], ["H", "2i", 0.1712, 0.2603, 0.6299], ["H", "2i", 0.2298, 0.4588, 0.925], ["H", "2i", 0.2645, 0.9418, 0.5983], ["H", "2i", 0.2651, 0.6155, 0.2965], ["H", "2i", 0.3257, 0.5595, 0.682], ["H", "2i", 0.3281, 0.3601, 0.2996], ["H", "2i", 0.3619, 0.3548, 0.8666], ["H", "2i", 0.3514, 0.0395, 0.0084], ["H", "2i", 0.4318, 0.9466, 0.7722], ["H", "2i", 0.442, 0.6262, 0.4861], ["Co", "2i", 0.014, 0.8409, 0.8458], ["C", "2i", 0.1192, 0.636, 0.7193], ["C", "2i", 0.1432, 0.3508, 0.6991], ["C", "2i", 0.1598, 0.2089, 0.9205], ["C", "2i", 0.1658, 0.0419, 0.4161], ["C", "2i", 0.178, 0.7178, 0.1134], ["C", "2i", 0.1915, 0.5129, 0.6533], ["C", "2i", 0.2313, 0.3519, 0.8566], ["C", "2i", 0.288, 0.0379, 0.537], ["C", "2i", 0.2937, 0.7142, 0.2392], ["C", "2i", 0.32, 0.2714, 0.3708], ["C", "2i", 0.337, 0.9491, 0.0768], ["C", "2i", 0.4335, 0.1595, 0.5793], ["C", "2i", 0.4385, 0.8365, 0.2875], ["C", "2i", 0.4481, 0.2771, 0.4907], ["C", "2i", 0.4589, 0.9555, 0.201], ["O", "2i", -0.0107, 0.5936, 0.76], ["O", "2i", 0.1058, 0.0759, 0.8402], ["O", "2i", 0.1613, 0.2326, 0.052], ["O", "2i", 0.1893, 0.7824, 0.7339]], "relaxed_in": "r²SCAN+rVV10", "starting_structure": "a measured one from the Crystallography Open Database"}, "values": {"magnetic_order": "antiferromagnetic", "kind_of_order_is_decided_in_this_method": true, "net_moment_μB_per_formula_unit": 0.0, "site_moments_μB": {"N1": [0.03, -0.03], "N2": [0.03, -0.03], "Co": [2.56, -2.56], "O1": [0.04, -0.04], "O2": [0.04, -0.04], "O3": [0.04, -0.04], "O4": [0.04, -0.04]}, "list_of_orders": [{"order": "the ground state's order (spins opposed in none of the Co–Co pairs at 3.96 Å, all at 6.88 Å, all at 7.45 Å and none at 7.94 Å)", "energy_meV_per_magnetic_atom": -1.0}, {"order": "spins opposed in none of the Co–Co pairs at 3.96 Å, all at 6.88 Å, none at 7.45 Å and all at 7.94 Å", "energy_meV_per_magnetic_atom": -1.0}, {"order": "spins opposed in none of the Co–Co pairs at 3.96 Å, none at 6.88 Å, all at 7.45 Å and none at 7.94 Å", "energy_meV_per_magnetic_atom": -1.0}, {"order": "spins opposed in none of the Co–Co pairs at 3.96 Å, none at 6.88 Å, none at 7.45 Å and all at 7.94 Å", "energy_meV_per_magnetic_atom": -0.9}, {"order": "spins opposed in all of the Co–Co pairs at 3.96 Å, all at 6.88 Å, none at 7.45 Å and all at 7.94 Å", "energy_meV_per_magnetic_atom": -0.2}, {"order": "parallel spins", "energy_meV_per_magnetic_atom": 0}]}, "ground_state": {"method": "r²SCAN+rVV10", "program": "dft", "energy_above_hull_meV_per_atom": 168}, "notes_on_the_results": {"notes": ["By their coarse meshes of k-points, the list's energies can be several meV off.", "Spins are parallel out to 3.96 Å, and opposed in all of the Co–Co pairs at 6.88 Å and in all at 7.45 Å. The spins form alternating (0 1 −1) layers, 6.8 Å apart.", "This is the lowest state found from 17 collinear starts. The list's distances and energies, per Co, are from rougher runs with fewer k-points, on the structure relaxed from parallel spins. With the two compared states relaxed and with the full k-points, this state lies 1.0 meV per Co below parallel spins. The list leaves out further states, from −0.2 up."]}}